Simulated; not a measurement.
{"material": "amorphous SiO₂/largely crystalline HfO₂ with an oxide layer of 50% W and 50% Zr", "family": "dipole layers between amorphous silica and largely crystalline hafnia", "design": {"dopant": "W", "codopant": "Zr", "share": 50}, "added_cations_1e14_per_cm2": {"W": 3.63, "Zr": 3.63}, "method": "Learned potentials made this structure. NEP89 quenched the two films, and PET-MAD relaxed them, and then, with every mass set to 25 u, melted the middle of the stack at 5000 K, held it at 3200 K for 4.5 ps, cooled it to 1400 K in 9 ps and then to 100 K, and relaxed it. r²SCAN at 500 eV (PAW, Γ point, dipole correction) then relaxed it for up to 12 steps, towards 0.12 eV/Å. Atoms tagged 0 stayed where the potentials put them, and those tagged 2 moved as one body. The undoped stacks' and crystalline oxides' values were calculated beforehand in the DFT code, with the same PAW files. A threshold shift is the vacuum step of a blank, which is the same stack with a layer of HfO₂, less this stack's.", "check_against_measurements": "This method missed its check: for six elements, differences between mean shifts were 0.32 V off, where 0.25 was allowed and predicting no change gives 0.44. That supports a large change's direction, and not its size. The other quantities are unchecked. No measured shift was compared for W. No measured shift was compared for Zr.", "limits": "There is no silicon channel, gate metal or fixed charge, and the layer was put at the interface by hand. The potentials have no explicit long-range electrostatics. PET-MAD's energies favour large dipoles more than r²SCAN's do, so it probably exaggerates differences between layers. The slab's free faces can set its gap. The melt's height is fixed by an assumed volume for each oxide, which the added thickness mostly repeats.", "note": "This is one small glass. Its step scatters from glass to glass by 0.6 to 1.2 V, depending on the layer, so only the mean of many is a prediction. A state's shares are as the DFT code divides it among the atoms, and another division would give other shares.", "zero_of_the_shifts": "The blank only adds HfO₂ to HfO₂, which should shift nothing, yet its vacuum step lies 0.26 ± 0.05 V from that of the stack with no layer, for an unknown cause. So the zero of these shifts is unsure by about that much, and those from the blank were mostly more negative than the measured ones. This layer's mean shift is negative from the blank and positive from the stack with no layer, so the calculation doesn't show which way it moves a threshold.", "threshold_shift_of_all_cells_V": {"mean": -0.053, "standard_error": 0.065, "cells": 128, "mean_from_the_stack_with_no_layer": 0.211}, "r2SCAN": {"vacuum_step_hafnia_less_silica_eV": -0.89, "slab_gap_eV": 3.599, "highest_filled_state_shares": {"O": 0.96, "Si": 0.0, "Hf": 0.02, "Zr": 0.01, "W": 0.0}, "lowest_empty_state_shares": {"O": 0.37, "Si": 0.01, "Hf": 0.02, "Zr": 0.04, "W": 0.55}, "threshold_shift_V": -0.461, "largest_force_left_eV_per_angstrom": 0.883, "dopants": {"W": {"effective_coordination_number": 4.19, "oxygen_bond_angstrom": 1.812, "share_of_its_oxygens_on_Si": 0.12, "share_of_its_oxygens_on_Hf": 0.29}, "Zr": {"effective_coordination_number": 5.21, "oxygen_bond_angstrom": 2.082, "share_of_its_oxygens_on_Si": 0.14, "share_of_its_oxygens_on_Hf": 0.57}}, "Si_O_Si_bridges": 45, "oxygens_on_one_Si": 6, "O_O_bonds": 0}, "structure_from_the_learned_potentials": {"cell_angstrom": [10.5, 10.5, 30.0], "elements": "O O O O Si O O Si O Si O Si O O O O O Si Si O O Si Si Si O Si O O O Si O O O Si Si O O O Si O Si O O Si O Si O O Si O O O O O Si O O O O O O Si O Si Si O O O Si O O Si O O Hf O O O O O Hf O Hf Hf O O O Hf Hf O Hf Hf O O Hf Hf O O O O O O O O O Hf O O Hf Hf O O O O O O O Hf O O O Hf Hf Hf O Hf Hf O O O Hf O O O Hf O O O Hf O Hf O Hf O O O Zr O O O Zr W O O O O O O W O O O W O O O O Zr O Zr W O", "tags": "1110101011001110101010100111111101010000011100000000000110011100111100011122121222121121222221111111221212212122121121211121112222122112211121221111111111111111111111111111", "positions_angstrom": [[1.921, 5.4, 14.065], [7.709, 8.149, 9.955], [9.966, 2.427, 12.154], [5.884, 2.443, 5.682], [0.851, 1.63, 11.789], [0.564, 1.267, 5.597], [7.626, 1.773, 12.762], [8.22, 1.629, 8.482], [8.901, 5.972, 9.452], [3.967, 5.288, 10.462], [4.979, 0.571, 7.448], [3.121, 4.092, 7.865], [6.594, 8.54, 12.384], [0.487, 9.218, 9.936], [1.048, 7.784, 12.075], [8.508, 2.124, 5.443], [9.196, 9.005, 11.903], [9.2, 8.319, 6.06], [1.507, 8.221, 9.171], [8.0, 7.351, 5.454], [5.585, 1.152, 9.919], [5.835, 0.018, 8.701], [7.912, 8.074, 11.582], [1.862, 1.843, 8.96], [3.276, 1.653, 5.814], [4.389, 7.847, 9.221], [8.406, 1.777, 10.076], [3.125, 5.041, 9.13], [0.053, 5.32, 11.55], [1.299, 6.364, 11.29], [8.25, 4.022, 11.176], [1.174, 6.728, 9.712], [7.012, 6.582, 7.731], [8.993, 5.415, 10.972], [3.934, 6.487, 6.352], [3.016, 8.559, 9.684], [9.583, 1.3, 7.679], [5.411, 6.386, 5.658], [4.66, 1.943, 6.632], [0.157, 7.94, 5.41], [6.974, 6.236, 6.129], [0.813, 0.04, 12.171], [3.198, 1.991, 9.951], [8.452, 2.449, 11.554], [1.915, 0.639, 7.868], [9.534, 1.0, 6.076], [1.792, 3.168, 7.997], [2.84, 7.321, 5.493], [8.152, 7.243, 8.691], [7.395, 0.229, 8.294], [2.162, 9.77, 5.607], [4.149, 7.168, 7.794], [7.429, 4.682, 5.811], [3.195, 5.057, 6.577], [1.643, 8.293, 5.99], [4.922, 2.174, 12.272], [4.842, 6.664, 10.268], [9.048, 9.944, 5.808], [7.467, 2.858, 7.724], [5.68, 9.341, 15.207], [4.862, 3.949, 10.606], [5.446, 3.166, 13.468], [4.41, 3.12, 7.721], [1.981, 0.748, 6.223], [4.64, 2.273, 10.668], [0.785, 1.71, 10.142], [5.471, 9.025, 9.094], [1.77, 2.493, 12.788], [7.337, 3.072, 6.116], [9.196, 7.953, 7.663], [1.437, 8.235, 7.587], [0.274, 9.149, 11.558], [5.683, 2.548, 19.011], [5.773, 8.038, 18.794], [2.16, 0.426, 24.162], [0.408, 6.825, 24.586], [4.337, 9.86, 12.867], [2.164, 9.673, 22.577], [1.87, 8.439, 18.82], [5.661, 9.68, 22.574], [9.159, 0.428, 24.16], [5.661, 7.153, 22.775], [7.864, 1.769, 14.827], [5.66, 0.43, 24.158], [7.382, 8.468, 21.04], [9.693, 3.302, 18.503], [5.66, 1.903, 22.768], [5.962, 3.147, 17.047], [7.411, 8.267, 23.058], [7.411, 4.385, 24.531], [5.66, 5.68, 24.163], [0.412, 3.013, 23.06], [3.912, 4.384, 24.534], [7.663, 3.807, 15.977], [7.316, 6.725, 18.397], [9.567, 4.687, 16.74], [6.971, 10.349, 19.307], [3.893, 3.441, 20.74], [2.623, 5.603, 19.034], [0.7, 5.915, 17.243], [0.41, 4.383, 24.531], [9.161, 7.148, 22.765], [0.384, 8.73, 20.92], [7.414, 6.827, 24.585], [4.156, 0.233, 20.268], [7.411, 3.017, 23.057], [2.16, 7.146, 22.772], [7.324, 5.728, 20.315], [3.909, 8.265, 23.062], [9.149, 4.529, 20.348], [7.411, 9.635, 24.533], [0.409, 9.632, 24.528], [0.383, 5.775, 20.464], [2.16, 1.896, 22.77], [7.058, 1.358, 16.786], [6.184, 4.916, 18.203], [3.908, 6.826, 24.59], [3.749, 1.785, 18.994], [9.162, 1.899, 22.77], [8.187, 6.481, 11.93], [3.85, 8.286, 20.977], [5.942, 4.186, 20.246], [3.91, 3.016, 23.059], [2.407, 4.617, 17.287], [3.949, 3.255, 17.189], [2.316, 9.499, 20.392], [2.16, 5.676, 24.163], [5.66, 4.431, 22.576], [3.91, 1.576, 24.586], [3.912, 9.634, 24.535], [0.462, 7.084, 18.877], [7.409, 1.577, 24.583], [9.158, 9.676, 22.575], [9.153, 8.052, 18.989], [5.592, 9.239, 20.409], [9.161, 4.425, 22.574], [0.41, 1.574, 24.589], [9.568, 5.012, 14.559], [2.002, 4.411, 20.48], [5.614, 6.551, 14.175], [9.16, 5.679, 24.157], [4.228, 4.246, 13.743], [0.411, 8.262, 23.057], [2.163, 4.425, 22.578], [4.404, 0.498, 17.637], [3.491, 7.671, 13.843], [0.525, 3.604, 14.076], [5.741, 2.378, 14.863], [8.481, 10.289, 15.032], [2.79, 5.689, 11.565], [8.98, 9.473, 20.376], [3.615, 5.885, 14.338], [9.084, 5.588, 18.574], [0.985, 3.75, 16.071], [1.832, 0.876, 19.646], [0.342, 3.215, 20.892], [7.529, 8.611, 17.058], [3.653, 5.808, 16.108], [8.689, 8.601, 15.638], [7.549, 3.232, 20.89], [9.694, 2.358, 14.839], [0.253, 1.034, 17.382], [5.192, 8.624, 13.668], [10.291, 8.395, 16.215], [8.088, 6.28, 16.414], [8.338, 7.591, 14.194], [1.905, 3.121, 18.775], [7.585, 5.616, 14.432], [6.719, 4.179, 13.338], [6.189, 10.188, 17.463], [0.281, 1.788, 18.896], [9.623, 0.84, 19.897]]}, "structure_after_r2SCAN": {"cell_angstrom": [10.5, 10.5, 30.0], "elements": "O O O O Si O O Si O Si O Si O O O O O Si Si O O Si Si Si O Si O O O Si O O O Si Si O O O Si O Si O O Si O Si O O Si O O O O O Si O O O O O O Si O Si Si O O O Si O O Si O O Hf O O O O O Hf O Hf Hf O O O Hf Hf O Hf Hf O O Hf Hf O O O O O O O O O Hf O O Hf Hf O O O O O O O Hf O O O Hf Hf Hf O Hf Hf O O O Hf O O O Hf O O O Hf O Hf O Hf O O O Zr O O O Zr W O O O O O O W O O O W O O O O Zr O Zr W O", "tags": "1110101011001110101010100111111101010000011100000000000110011100111100011122121222121121222221111111221212212122121121211121112222122112211121221111111111111111111111111111", "positions_angstrom": [[1.634, 5.45, 13.763], [7.706, 8.167, 9.924], [9.854, 2.276, 12.148], [5.884, 2.443, 5.682], [0.782, 1.566, 11.722], [0.564, 1.267, 5.597], [7.421, 1.745, 12.605], [8.22, 1.629, 8.482], [8.893, 5.961, 9.438], [4.005, 5.284, 10.45], [4.979, 0.571, 7.448], [3.121, 4.092, 7.865], [6.522, 8.52, 12.285], [0.451, 9.161, 9.915], [1.005, 7.745, 12.063], [8.508, 2.124, 5.443], [9.17, 8.963, 11.901], [9.2, 8.319, 6.06], [1.497, 8.177, 9.171], [8.0, 7.351, 5.454], [5.586, 1.161, 9.9], [5.835, 0.018, 8.701], [7.867, 8.064, 11.551], [1.862, 1.843, 8.96], [3.276, 1.653, 5.814], [4.385, 7.846, 9.22], [8.404, 1.795, 10.047], [3.133, 5.027, 9.142], [0.03, 5.259, 11.513], [1.287, 6.324, 11.308], [8.229, 4.017, 11.212], [1.176, 6.681, 9.722], [7.012, 6.582, 7.731], [8.966, 5.403, 10.952], [3.934, 6.487, 6.352], [2.999, 8.525, 9.689], [9.583, 1.3, 7.679], [5.411, 6.386, 5.658], [4.66, 1.943, 6.632], [0.157, 7.94, 5.41], [6.974, 6.236, 6.129], [0.801, -0.006, 12.132], [3.181, 1.975, 9.912], [8.356, 2.424, 11.519], [1.915, 0.639, 7.868], [9.534, 1.0, 6.076], [1.792, 3.168, 7.997], [2.84, 7.321, 5.493], [8.152, 7.243, 8.691], [7.395, 0.229, 8.294], [2.162, 9.77, 5.607], [4.149, 7.168, 7.794], [7.429, 4.682, 5.811], [3.195, 5.057, 6.577], [1.643, 8.293, 5.99], [4.71, 2.103, 12.216], [4.87, 6.659, 10.246], [9.048, 9.944, 5.808], [7.467, 2.858, 7.724], [5.57, 9.213, 14.988], [4.878, 3.927, 10.585], [5.183, 3.092, 13.418], [4.41, 3.12, 7.721], [1.981, 0.748, 6.223], [4.607, 2.254, 10.624], [0.737, 1.697, 10.092], [5.456, 9.03, 9.086], [1.685, 2.53, 12.628], [7.337, 3.072, 6.116], [9.196, 7.953, 7.663], [1.437, 8.235, 7.587], [0.243, 9.104, 11.535], [5.33, 1.886, 18.678], [5.567, 7.716, 18.122], [1.738, -0.357, 23.717], [-0.014, 6.042, 24.141], [4.151, 9.594, 12.527], [1.742, 8.89, 22.133], [1.483, 7.792, 18.415], [5.239, 8.897, 22.13], [8.737, -0.355, 23.715], [5.239, 6.37, 22.33], [7.665, 1.688, 14.654], [5.238, -0.353, 23.714], [6.925, 7.655, 20.553], [9.372, 2.656, 18.078], [5.238, 1.12, 22.324], [5.632, 2.626, 16.779], [6.99, 7.484, 22.613], [6.989, 3.602, 24.086], [5.238, 4.897, 23.718], [-0.01, 2.23, 22.615], [3.49, 3.601, 24.09], [7.379, 3.385, 15.943], [6.889, 6.047, 18.244], [9.279, 4.118, 16.402], [6.666, 9.827, 19.148], [3.466, 2.648, 20.356], [2.398, 4.996, 18.871], [0.36, 5.358, 17.084], [-0.012, 3.6, 24.086], [8.739, 6.365, 22.32], [-0.028, 7.987, 20.467], [6.992, 6.044, 24.14], [3.771, -0.442, 19.762], [6.989, 2.234, 22.612], [1.738, 6.363, 22.327], [6.954, 4.98, 20.075], [3.487, 7.482, 22.617], [8.745, 3.767, 19.943], [6.989, 8.852, 24.088], [-0.013, 8.849, 24.084], [-0.04, 5.024, 20.125], [1.739, 1.113, 22.326], [6.842, 0.909, 16.465], [5.66, 4.358, 18.019], [3.486, 6.043, 24.145], [3.37, 1.2, 18.54], [8.74, 1.116, 22.326], [8.149, 6.471, 11.885], [3.473, 7.604, 20.51], [5.518, 3.472, 19.936], [3.488, 2.233, 22.615], [2.22, 4.254, 17.033], [3.617, 2.802, 16.918], [1.931, 8.854, 19.948], [1.738, 4.893, 23.719], [5.238, 3.648, 22.132], [3.488, 0.793, 24.141], [3.49, 8.851, 24.09], [0.02, 6.498, 18.692], [6.987, 0.794, 24.139], [8.736, 8.893, 22.13], [8.71, 7.402, 18.607], [5.184, 8.613, 19.982], [8.739, 3.642, 22.129], [-0.012, 0.791, 24.144], [9.282, 4.971, 14.447], [1.591, 3.698, 20.084], [5.298, 6.474, 13.646], [8.738, 4.896, 23.713], [3.974, 4.173, 13.678], [-0.011, 7.479, 22.612], [1.741, 3.642, 22.134], [4.185, 0.085, 17.142], [3.28, 7.689, 14.01], [0.362, 3.628, 13.816], [5.437, 2.152, 14.713], [8.722, 10.442, 14.41], [2.83, 5.717, 11.565], [8.485, 8.852, 19.952], [3.336, 5.853, 14.168], [8.621, 4.92, 18.222], [0.98, 3.49, 15.621], [1.505, 0.237, 19.151], [-0.071, 2.439, 20.457], [7.935, 8.938, 16.723], [3.358, 5.618, 15.924], [8.877, 8.831, 15.219], [7.154, 2.47, 20.475], [9.443, 2.458, 14.808], [0.047, 0.553, 16.807], [5.018, 8.48, 13.475], [10.441, 8.292, 15.66], [7.275, 5.937, 16.25], [8.123, 7.569, 14.166], [1.531, 2.546, 18.33], [7.355, 5.629, 14.307], [6.488, 4.057, 13.352], [5.968, 9.719, 17.174], [-0.025, 1.158, 18.387], [9.339, 0.055, 19.241]]}, "run_times": ["melt and quench of 2 cells with the learned potential PET-MAD, 64 runs (172 atoms): 2,809 to 6,011 s each on 4 vCPUs (AMD EPYC, Intel Xeon).", "r²SCAN relaxation, 128 runs (172 atoms): 131 to 934 s each on 16 vCPUs (AMD EPYC, Intel Xeon).", "HSE06 single point, 4 runs (172 atoms): 763 to 1,164 s each on 16 vCPUs (Intel Xeon)."]}